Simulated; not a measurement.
{"formula": "ScSI", "space_group": "Pmmn", "property": "relaxed structure and ground state", "method": {"name": "r²SCAN+D3", "program": "dft", "in_general": "The crystal is relaxed with density functional theory in a plane-wave PAW code, using r²SCAN+D3, with spin. That is r²SCAN, a meta-GGA functional, with the D3(BJ) correction for dispersion forces. DFT starts from a learned potential's guess (PET-MAD or PET-OMat) where that lies near the starting structure, and from the starting structure too where the guess goes far. A few collinear magnetic orders are tried wherever a moment survives, and the relaxation keeps the starting symmetry unless such an order lowers it. All this is at 0 K, for perfectly ordered crystals, without zero-point energy, spin–orbit coupling or a Hubbard U. D3 adds an attraction between pairs of atoms, whose strength goes by their elements and their numbers of neighbours. It is used with Becke–Johnson damping and without its three-body term. D4 has one, but its pair terms differ too, since they depend on charges and have other fitted numbers. In the binding between layers, chains or molecules, that difference outweighed the triples in about half of 38 crystals that we compared. For some elements the pairs' strength can change abruptly with the number of neighbours, which put steps of up to 75 meV per atom in the energies of their measured crystals as we scaled the cells. Such steps turned up with Cr, Mn, Fe, Co, Ni, Ge, Mo, Tc, Ru, Pd, In, Sn, W, Re, Tl and Pb, though seldom with some of them.", "caveats": ["Spin–orbit coupling, which is left out, may narrow this gap. In our tests on 207 iodides, pooled over methods from PBE and r²SCAN to hybrids and G₀W₀, it took 0.2 eV off the gap in the median, and up to 0.5."]}, "structure": {"origin_choice": 2, "cell": {"a": 3.899, "b": 5.065, "c": 8.969}, "sites": [["Sc", "2a", 0.25, 0.25, 0.112], ["S", "2b", 0.25, 0.75, 0.0761], ["I", "2b", 0.25, 0.75, 0.6523]], "relaxed_in": "r²SCAN+D3", "starting_structure": "a calculated one, made by putting other elements into a structure from the Materials Project or the Crystallography Open Database and relaxing it with the learned potential PET-OMat", "before_relaxation": {"space_group": "Pmmn", "origin_choice": 2, "cell": {"a": 3.927, "b": 5.105, "c": 10.147}, "sites": [["Sc", "2a", 0.25, 0.25, 0.0992], ["S", "2b", 0.25, 0.75, 0.0671], ["I", "2b", 0.25, 0.75, 0.6909]]}}, "values": {"volume_Å3_per_atom": 29.52, "density_g_per_cm3": 3.82, "formation_energy_eV_per_atom": -1.885, "band_gap_eV": 2.01, "least_direct_gap_eV": 2.06, "magnetic_order": "none"}, "notes_on_the_results": {"notes": ["Relaxed ScSI: space group Pmmn, 6 atoms in the primitive cell, 29.52 Å³ per atom, 3.82 g/cm³", "Neighbours: Sc has 4 S (2 at 2.55 and 2 at 2.58 Å) and 2 I at 2.88 Å [ScS₄I₂ octahedron, angles 85 to 98°]. S has 4 Sc (2 at 2.55 and 2 at 2.58 Å). I has 2 Sc at 2.88 Å (85° apart). The shortest Sc–Sc distance is 3.78 Å.", "The strongest bonds, judged by their lengths, form layers, and the shortest contact between those is I–I at 4.20 Å.", "DFT ends in this structure both from the starting structure and from a learned potential's guess.", "Formation energy: −1.885 eV per atom, from hcp Sc (space group P6_3/mmc, ferromagnetic in r²SCAN+D3, unlike the real metal; the moments lower it by about 40 meV per atom), orthorhombic S₈ (space group Fddd) and solid I₂ (space group Cmce).", "Magnetism: no moments survive from a start with parallel spins.", "Band gap (r²SCAN+D3): 2.01 eV, indirect, from Γ to a point near k = (0.17, 0, 0.5). The least direct gap is 2.06 eV, at Γ. Spin–orbit coupling, which is left out, may narrow this gap. In our tests on 207 iodides, pooled over methods from PBE and r²SCAN to hybrids and G₀W₀, it took 0.2 eV off the gap in the median, and up to 0.5. Here k is in the reciprocal axes of the conventional cell."]}, "run_times": {"this_calculation": ["r²SCAN+D3 single point, 2 runs (6 atoms, 48 k-points, spin-polarised): 5 to 6 s each on 4 vCPUs (AMD EPYC).", "r²SCAN+D3 relaxation, 4 runs (6 atoms): from 5 s (36 k-points, 5 steps) to 15 s (48 k-points, 7 steps) on 4 vCPUs, summing to 36 s.", "r²SCAN+D3 single point with band energies, 3 runs (6 atoms, 60 k-points): from 4 s (bands at 27 k-points) to 13 s (bands at 85 k-points) on 4 vCPUs, summing to 22 s.", "s-dftd3, D3 dispersion energies at several volumes (6 atoms): 1 s on 4 vCPUs (AMD EPYC).", "Together these used 4.7 vCPU-minutes."]}}